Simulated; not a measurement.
{"property": "how strain changes a hop's barrier", "host": "orthorhombic Si2N2O", "formula": "Si2N2O", "defect": "C on a site of N paired with a vacancy of N", "symbol": "C_N–v_N", "method": "Plane-wave PAW DFT, in a supercell of 160 sites with one k-point away from Γ, Gaussian smearing of 0.01 eV and no symmetry, at 0 K and without vibrations, dispersion or spin–orbit coupling. The starts are the lowest form and the highest saddle of the lowest path for long-range travel that a search with elastic bands had found in r²SCAN, without strain and with an older build. That path keeps the vacancy within 5.1 Å of the guest. r²SCAN relaxed the atoms to 0.005 eV/Å without strain, and to 0.01 at each strain of the series. The saddle, to twice those forces, came from a minimum-mode search that tested its curvature and order once but not its ends, and was mostly followed by relaxations across that mode and our own Newton steps along it. HSE06, PBEsol and DD-r²SCAN each moved the atoms again, without strain. Each method has its own lattice and elastic constants, and its cutoff's middle is 570 eV in r²SCAN, 510 eV in HSE06, 510 eV in PBEsol and 570 eV in DD-r²SCAN. DD-r²SCAN is a dielectric-dependent global hybrid on r²SCAN, whose 31.1% of exact exchange is the inverse of r²SCAN's optical permittivity. Each relaxed cell was searched for lower electronic states. A strained one starts from the unstrained structure and magnetic order, so another form may come lower under strain. Dipoles come from the stress less the perfect supercell's, averaged over the defect's own symmetry.", "known_error": "This kind missed its check against measurements. The main methods missed five measured migration volumes, all small, by 93% of their mean size on average. Only one was in a host with a gap, germanium, where r²SCAN has the right sign but over twice the size. No saddle's anisotropy was checked. A migration volume can depend on the supercell's size, mostly in oxides and Ge. In r²SCAN a larger supercell changed 13 of 77 migration volumes by over 10% and 0.5 Å³, with a median of 19% among those. Ten of them were among the 32 in oxides, and two among the five in Ge.", "definitions": "Strain and stress are positive in tension. The conventional cell's a lies along x and its b in the plane of x and y, and tensors are listed as xx, yy, zz, yz, xz and xy. The elastic dipole is minus the formation energy's slope in the strain, with the atoms' chemical potentials fixed. The relaxation volume is that energy's slope in the pressure, where 1 Å³ is 6.24 meV/GPa. It's the crystal's change of volume at a fixed number of sites. An atom's listed neighbours are only its nearest, and may leave out bonds that are over about a tenth longer. So these volumes and the series leave out the new site that a vacancy's atom may take elsewhere, which its formation volume and enthalpy would include. The barrier is the saddle's energy over the lowest form's, which needn't lie beside it, and leaves out the defect's formation. The migration dipole is the saddle's less the mean over the lowest form's orientations, and a positive migration volume means that pressure raises the barrier. Under biaxial strain the crystal is a film on the named plane with a free face, and under uniaxial stress a bar along the named direction with free sides, both by linear elasticity.", "notes": ["Another path's top lay within 0.15 eV of this saddle, and could come lower under strain.", "This charge needn't be the stable one at a given Fermi level.", "Without strain, one such path runs only along one line, or any equivalent one, and the search found none as low that spreads further.", "HSE06 has no value for the saddle, since an atom moved 0.54 Å from r²SCAN's structure.", "DD-r²SCAN has no value for the saddle, since its run didn't finish.", "At a biaxial strain of +2% in r²SCAN, the saddle may have changed its form, as an atom moved 0.19 Å, its spin moved and its energy is 18 meV lower than the stresses account for.", "At a biaxial strain of +2% in r²SCAN, the search took the saddle to another electronic state, 0.02 eV lower."], "host_crystal": {"space_group": "Cmc2_1", "a_b_c_Å": {"r²SCAN": [8.885, 5.501, 4.856], "HSE06": [8.887, 5.506, 4.857], "PBEsol": [8.92, 5.517, 4.864], "DD-r²SCAN": [8.832, 5.474, 4.829]}, "volume_per_atom_Å3": {"r²SCAN": 11.87, "HSE06": 11.88, "PBEsol": 11.97, "DD-r²SCAN": 11.67}, "bulk_modulus_GPa": {"r²SCAN": 134, "HSE06": 143, "PBEsol": 123, "DD-r²SCAN": 147}, "elastic_constants_in_r²SCAN_GPa": {"C11": 322, "C12": 78, "C13": 51, "C22": 245, "C23": 31, "C33": 338, "C44": 144, "C55": 64, "C66": 79}, "band_gap_eV": {"r²SCAN": 5.63, "HSE06": 6.59, "PBEsol": 4.95, "DD-r²SCAN": 8.2}, "gap_under_pressure_meV_per_GPa": {"r²SCAN": 66.4, "HSE06": 57.8, "PBEsol": 64.8, "DD-r²SCAN": 63.2}}, "lowest_form": {"charge": 0, "net_spin_μB": 0, "structure_in_r²SCAN": {"point_group_within_0.1_Å": "1", "in_words": "One C has 4 Si at 1.81 to 1.96 Å, and lies 0.36 Å from a site of N, which in the perfect crystal has 3 neighbours at a mean 1.73 Å. One Si lies between the sites, with 1 O at 1.62 Å, 2 N at 1.71 to 1.72 Å and 1 C at 1.96 Å. A site of Si, which in the perfect crystal has 4 neighbours at a mean 1.70 Å, is empty, with 1 O at 1.67 Å and 2 N at 1.77 to 1.79 Å from its middle. A site of N, which in the perfect crystal has 3 neighbours at a mean 1.73 Å, is empty, with 2 Si at 1.54 to 1.59 Å from its middle.", "nearest_atoms_Å": ["Si 0.35 -0.47 0.19", "C -0.44 -1.95 1.21", "Si 0.09 2.19 -2.58", "Si -1.01 3.17 -0.48", "O 1.81 -0.07 -0.40", "N -0.16 0.63 1.39", "N -0.72 -0.84 -1.10", "Si -1.16 -2.38 -0.39", "Si 0.29 -3.36 2.10", "Si -1.15 -0.57 2.18"]}, "Bader_charges_and_volumes_in_r²SCAN": "C -2.94 e and 19.4 Å³; Si +3.16 e and 3.9 Å³; the perfect host's N -2.41 e and 17.5 Å³; the perfect host's O -1.70 e and 17.9 Å³; the perfect host's Si +3.26 e and 3.0 Å³", "elastic_dipole_eV": {"r²SCAN": [2.7, 3.3, -1.9, -3.2, 5.3, -1.9], "HSE06": [2.7, 3.3, -2.0, -3.4, 5.5, -1.9], "PBEsol": [2.4, 2.7, -1.7, -2.8, 5.0, -1.7], "DD-r²SCAN": [2.8, 3.4, -2.0, -3.4, 5.7, -2.1]}, "relaxation_volume_Å3": {"r²SCAN": 1.8, "HSE06": 1.6, "PBEsol": 1.6, "DD-r²SCAN": 1.6}}, "saddle": {"charge": 0, "net_spin_μB": 0, "structure_in_r²SCAN": {"point_group_within_0.1_Å": "1", "in_words": "One C has 3 Si at 1.73 to 1.79 Å, and lies on a site of N, which in the perfect crystal has 3 neighbours at a mean 1.73 Å. One N lies between the sites, with 2 Si at 1.62 to 1.67 Å. A site of N, which in the perfect crystal has 3 neighbours at a mean 1.73 Å, is empty, with 2 Si at 1.62 to 1.65 Å and 1 Si at 2.21 Å from its middle. A site of N, which in the perfect crystal has 3 neighbours at a mean 1.73 Å, is empty, with 1 Si at 1.52 Å, 1 Si at 1.85 Å and 1 Si at 2.02 Å from its middle. The host's other largest moves are N by 0.51 Å, Si by 0.49 Å and Si by 0.33 Å.", "nearest_atoms_Å": ["C -0.18 -1.55 -1.07", "N 0.09 0.67 0.77", "Si -0.87 -0.38 -0.01", "Si 0.66 0.98 -2.64", "Si 0.69 2.52 -0.24", "Si 0.87 1.27 2.12", "Si -0.63 -1.75 -2.79", "Si 0.77 -2.88 -0.32", "Si -0.70 -1.90 2.04", "N 0.66 2.87 1.49"]}, "Bader_charges_and_volumes_in_r²SCAN": "C -2.59 e and 20.5 Å³; N -2.11 e and 18.3 Å³", "elastic_dipole_eV": {"r²SCAN": [11.6, 7.6, 1.7, 7.4, 2.9, -1.0], "PBEsol": [10.1, 6.1, 1.3, 7.0, 2.9, -1.4]}, "relaxation_volume_Å3": {"r²SCAN": 8.1, "PBEsol": 7.3}}, "hop": {"largest_moves_between_its_ends": "N by (0.5, 1.4, -1.0) Å and N by (0.5, 0.7, 0.4) Å", "barrier_eV": {"r²SCAN": 5.26, "PBEsol": 4.83}, "migration_dipole_eV": {"r²SCAN": [8.9, 4.4, 3.5, 7.4, 2.9, -1.0], "PBEsol": [7.7, 3.4, 3.0, 7.0, 2.9, -1.4]}, "migration_volume_Å3": {"r²SCAN": 6.3, "PBEsol": 5.7}, "slopes_of_the_barrier": {"meV_per_%_of_biaxial_strain": {"(0 0 1)": {"r²SCAN": -124, "PBEsol": -103}}, "meV_per_%_of_strain_under_uniaxial_stress": {"[1 0 0]": {"r²SCAN": -72, "PBEsol": -63}}}, "classical_rates_with_an_assumed_prefactor_of_1e13_per_s": {"at_400_°C": {"log10_of_hops_per_s": {"r²SCAN": -26.4, "PBEsol": -23.2}, "factor_at_1_GPa_of_pressure": {"r²SCAN": 0.51, "PBEsol": 0.54}, "range_of_the_methods_in_decades": 3.2}}}, "agreement_of_the_methods": "Each of the defect's volumes and slopes has 2 to 4 methods. Of the 5 that aren't close to zero, they agree on every sign, and their range is a median 12% of the largest size.", "series_in_r²SCAN": {"hydrostatic_pressure": {"volume_change_%": [-1.5, 0.0, 1.5], "pressure_GPa": [1.95, 0.0, -2.08], "lowest_form": {"change_in_formation_energy_meV": [19, 0, -25], "mean_distance_from_C_to_its_4_nearest_Si_Å": [1.85, 1.857, 1.864], "mean_distance_from_an_empty_site_of_N_to_its_neighbours_less_any_that_has_left_its_site_Å": [1.554, 1.565, 1.578]}, "saddle": {"change_in_formation_energy_meV": [92, 0, -112], "mean_distance_from_C_to_its_3_nearest_Si_Å": [1.764, 1.769, 1.774], "mean_distance_from_an_empty_site_of_N_to_its_neighbours_less_any_that_has_left_its_site_Å": [1.8, 1.812, 1.825]}, "barrier_eV": [5.332, 5.26, 5.173]}, "biaxial_strain_on_(0 0 1)": {"strain_%": [-2.0, -1.0, 0.0, 1.0, 2.0], "stress_GPa": [-6.44, -3.37, 0.0, 3.68, 7.53], "volume_change_per_unit_strain": 1.76, "lowest_form": {"change_in_formation_energy_meV": [93, 55, 0, -72, -160], "mean_distance_from_C_to_its_4_nearest_Si_Å": [1.845, 1.85, 1.857, 1.865, 1.874], "mean_distance_from_an_empty_site_of_N_to_its_neighbours_less_any_that_has_left_its_site_Å": [1.549, 1.555, 1.565, 1.578, 1.594]}, "saddle": {"change_in_formation_energy_meV": [279, 162, 0, -217, -547], "mean_distance_from_C_to_its_3_nearest_Si_Å": [1.759, 1.764, 1.769, 1.774, 1.797], "mean_distance_from_an_empty_site_of_N_to_its_neighbours_less_any_that_has_left_its_site_Å": [1.786, 1.798, 1.812, 1.828, 1.853]}, "barrier_eV": [5.446, 5.366, 5.26, 5.114, 4.872]}, "uniaxial_stress_along_[1 0 0]": {"strain_%": [-1.0, 0.0, 1.0], "stress_GPa": [-2.91, 0.0, 2.94], "volume_change_per_unit_strain": 0.57, "lowest_form": {"change_in_formation_energy_meV": [18, 0, -20], "mean_distance_from_C_to_its_4_nearest_Si_Å": [1.856, 1.857, 1.857], "mean_distance_from_an_empty_site_of_N_to_its_neighbours_less_any_that_has_left_its_site_Å": [1.563, 1.565, 1.568]}, "saddle": {"change_in_formation_energy_meV": [82, 0, -99], "mean_distance_from_C_to_its_3_nearest_Si_Å": [1.766, 1.769, 1.772], "mean_distance_from_an_empty_site_of_N_to_its_neighbours_less_any_that_has_left_its_site_Å": [1.806, 1.812, 1.817]}, "barrier_eV": [5.323, 5.26, 5.18]}}, "run_times": ["r²SCAN relaxation and search for lower states of the perfect supercell, in the DFT code (160 atoms): 101 s on 8 vCPUs (AMD EPYC).", "r²SCAN relaxation and search for lower states, in the DFT code (159 atoms): 165 s on 8 vCPUs (AMD EPYC 9755).", "r²SCAN relaxations and searches for lower states under strain of the perfect supercell, in the DFT code, 3 runs (160 atoms): 156 to 574 s each on 8 vCPUs (AMD EPYC).", "r²SCAN relaxations and searches for lower states under strain, in the DFT code (159 atoms): 971 s on 8 vCPUs (AMD EPYC).", "r²SCAN saddle search and search for lower states, in the DFT code (159 atoms): 2,888 s on 8 vCPUs (Intel Xeon).", "r²SCAN saddle searches and searches for lower states under strain, in the DFT code (159 atoms): 9,741 s on 8 vCPUs (Intel Xeon).", "HSE06 relaxation and search for lower states of the perfect supercell, in the DFT code (160 atoms): 24 s on one H200.", "HSE06 relaxation and search for lower states, in the DFT code (159 atoms): 24 s on one H100.", "HSE06 saddle search and search for lower states, in the DFT code, 2 runs (159 atoms): 211 to 264 s each on one H100.", "PBEsol relaxation and search for lower states of the perfect supercell, in the DFT code (160 atoms): 53 s on 8 vCPUs (AMD EPYC).", "PBEsol relaxation and search for lower states, in the DFT code (159 atoms): 119 s on 8 vCPUs (AMD EPYC 9755).", "PBEsol saddle search and search for lower states, in the DFT code (159 atoms): 340 s on 8 vCPUs (Intel Xeon).", "DD-r²SCAN relaxation and search for lower states of the perfect supercell, in the DFT code (160 atoms): 47 s on one H200.", "DD-r²SCAN relaxation and search for lower states, in the DFT code (159 atoms): 35 s on one H100.", "DD-r²SCAN saddle search and search for lower states, in the DFT code, 2 runs (159 atoms): 293 to 332 s each on one H100."]}